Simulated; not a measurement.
{"reaction": "Ni(dmap)2 → Ni(dmap) + dmap", "what": "Loss of dmap from bis(1-dimethylamino-2-propoxo)nickel as a radical, in the gas", "ligands": {"dmap": "1-dimethylamino-2-propoxo"}, "about": "Each species is calculated as one uncharged molecule in vacuum, in its lowest form found, whatever its form in a real solid, liquid or vapour. Molecules are chosen to fill series, and some have never been made.", "series": ["Loss of dmap from M(dmap)2 as a radical, in the gas", "Loss of X from NiX2 as a radical, in the gas"], "method": {"program": "The DFT code, in Gaussian basis sets, with all electrons and scalar relativity (X2C).", "structures": "Shapes, conformers and spins were searched with the learned potential OrbMol-v2. The lowest few of each spin were then relaxed in PBE0-D3(BJ), which also gave the harmonic vibrations. That used x2c-TZVPPall on C and H, and the energies' basis on other atoms.", "energies": "Single points on those structures, each with a search for lower electronic states, in x2c-TZVPPall (quadruple zeta from K on) with added diffuse functions, and with no counterpoise correction. Open shells are unrestricted, and so is a singlet where that lowers it. Each species has the spin that is lowest in ωB97M-V, which is the main method. ωB97M(2) is a double hybrid. Its second-order term can fail badly for a partly filled d shell, above all in the first row.", "CCSD(T)": "On restricted Hartree–Fock orbitals, in x2c-TZVPPall, plus MP2's change on going to x2c-QZVPPall with added diffuse functions. Hf to Hg instead have cc-pwCVTZ-PP and cc-pwCVQZ-PP, with core potentials. The valence is correlated, with any shells just under it, and the rest is frozen. It isn't extrapolated to a complete basis.", "thermal_terms": "An ideal gas at 1 bar, of rigid rotors with PBE0-D3(BJ)'s unscaled harmonic vibrations. The entropy of modes under about 100 cm⁻¹ is damped by Grimme's formula. Only one conformer counts, so entropies and free energies of floppy molecules are rough. All the methods share these terms, and the spin–orbit shift.", "charges_and_bond_orders": "Intrinsic charges and spin populations come from the DFT code's own form of intrinsic atomic orbitals, and bond orders are Wiberg–Mayer indices in similar orbitals.", "spin_orbit_coupling": "Only degenerate radicals' first-order lowering is counted, from their PBE0 orbitals, or for a free atom from the DFT code's built-in PBE atom."}, "check_against_measurements": "This reaction counts as unchecked, as the check had too few cases like it. On 30 measured transition metals' bond enthalpies (nearly all to F, Cl or methyl, and none of them to Zr or Hf), ωB97M-V is off by a mean of 18 kJ/mol (4.8%), and passes the marks that were set beforehand.", "check_of_the_search": "Of 139 random reactions that were searched again, with 2.5 times the effort and other random starts, 0 of 263 species and 2 of 32 saddles came out over 4 kJ/mol lower. The largest fall in a barrier was 41 kJ/mol (13%). The reaction enthalpies moved by a mean of 0.1 kJ/mol (0.04%). That leaves out 1 whose repeat hadn't ended.", "doubts": ["Some of these results are doubtful; see the notes after them."], "products_less_reactants": {"enthalpy_at_298_K_kJ_per_mol": {"ωB97M-V": 438.6, "PBE0-D3(BJ)": 412.3, "r²SCAN-D4": 432.1, "ωB97M(2)": 473.1, "CCSD(T)": 487.8}, "agreement": "The 5 values agree on its sign. They span 75 kJ/mol, or 17% of ωB97M-V's.", "its_parts_kJ_per_mol": {"ωB97M-V electronic energy": 453.6, "spin–orbit shift": 0.0, "PBE0-D3(BJ) zero-point energy": -18.6, "heating to 298 K": 3.6}, "PBE0-D3(BJ)_entropy_at_298_K_J_per_mol_K": 247, "ωB97M-V_Gibbs_energy_at_1_bar_kJ_per_mol": {"298 K": 365, "500 K": 314, "700 K": 264}, "D3(BJ)_dispersion's_part_of_PBE0's_value_kJ_per_mol": 23.1}, "the_broken_bond_in_PBE0-D3(BJ)": {"ligand": "dmap", "binds": "by 2 of its 2 possible donor atoms", "distances_Å": {"Ni–O": 1.834, "Ni–N": 1.952}, "sum_of_those_bonds'_orders": 0.8, "ligand's_intrinsic_charge_e": -0.48, "ligand's_Bader_charge_e": -0.5, "electronic_energy_to_part_the_unrelaxed_fragments_kJ_per_mol": 480, "their_relaxation_afterwards_kJ_per_mol": {"the rest": -14, "the ligand": -38}}, "ceilings_on_the_rate": {"method": "A rough ceiling, as no path was searched: the equilibrium constant, times the rate at which the two products would rejoin if every collision of hard spheres 5 Å across did so, and at most kT/h. A barrier to rejoining, a change of spin or the need to line up makes the real rate lower, perhaps by powers of ten. It's the forward rate alone, in the high-pressure limit, so a small molecule at a reactor's pressure can be far slower, and a surface far faster. The rates aren't checked against measurements, and an error of 10 kJ/mol changes one 8-fold at 300 °C. The methods share their entropies, whose error can be tenfold too, and isn't in the spread.", "200 °C": {"log10_of_the_rate_per_s": {"ωB97M-V": -25.7, "PBE0-D3(BJ)": -22.8, "r²SCAN-D4": -25.0, "ωB97M(2)": -29.5, "CCSD(T)": -31.2}, "spread_across_methods_in_powers_of_ten": 8.3, "in_ωB97M-V": {"set_by": "the products' parting", "ΔH_kJ_per_mol": 438, "log10_of_the_prefactor_of_exp(−ΔH/RT)_per_s": 22.6}}, "300 °C": {"log10_of_the_rate_per_s": {"ωB97M-V": -17.3, "PBE0-D3(BJ)": -14.9, "r²SCAN-D4": -16.7, "ωB97M(2)": -20.4, "CCSD(T)": -21.8}, "spread_across_methods_in_powers_of_ten": 6.9, "in_ωB97M-V": {"set_by": "the products' parting", "ΔH_kJ_per_mol": 437, "log10_of_the_prefactor_of_exp(−ΔH/RT)_per_s": 22.5}}, "400 °C": {"log10_of_the_rate_per_s": {"ωB97M-V": -11.4, "PBE0-D3(BJ)": -9.3, "r²SCAN-D4": -10.9, "ωB97M(2)": -14.1, "CCSD(T)": -15.2}, "spread_across_methods_in_powers_of_ten": 5.9, "in_ωB97M-V": {"set_by": "the products' parting", "ΔH_kJ_per_mol": 436, "log10_of_the_prefactor_of_exp(−ΔH/RT)_per_s": 22.5}}}, "species": [{"species": "Ni(dmap)2", "name": "bis(1-dimethylamino-2-propoxo)nickel", "formula": "C10H24N2NiO2", "spin": "singlet", "spins_tried": ["singlet", "triplet"], "electronic_energies_of_other_low_spins_over_this_one_kJ_per_mol": {"triplet": {"ωB97M-V": 16.0, "PBE0-D3(BJ)": 7.5, "r²SCAN-D4": 21.9, "ωB97M(2)": 67.8}}, "starts_relaxed": {"by the learned potential": 66, "by DFT, until clearly higher": 3}, "in_PBE0-D3(BJ)": {"bonds_to_the_centre": [{"ligand": "dmap", "count": 2, "binds": "by 2 of its 2 possible donor atoms", "distances_Å": {"Ni–O": 1.834, "Ni–N": 1.952}, "sum_of_those_bonds'_orders": 0.8, "ligand's_intrinsic_charge_e": -0.48}], "angles_degrees": {"N–Ni–N": [179], "N–Ni–O": [88, 92], "O–Ni–O": [178]}, "centre's_charge_e": {"intrinsic": 0.96, "Bader": 1.0}, "dipole_moment_D": 0.37, "highest_filled_level_eV": -5.26, "orbital_gap_eV": 5.01, "zero_point_energy_kJ_per_mol": 911.9, "entropy_at_298_K_J_per_mol_K": 546, "strongest_harmonic_infrared_bands_[cm⁻¹,km/mol]": [[678, 117], [973, 108], [1182, 196], [2882, 192], [3019, 271]], "atoms_Å": "Ni 0.000 0.000 0.000; O -1.445 -1.045 -0.430; C -2.505 -0.893 0.446; C -3.393 -2.123 0.451; C -1.933 -0.625 1.828; N -0.867 0.388 1.705; C 0.057 0.328 2.838; C -1.423 1.741 1.610; H -3.139 -0.031 0.159; H -3.774 -2.304 -0.555; H -2.815 -2.999 0.756; H -4.245 -2.008 1.127; H -2.683 -0.305 2.564; H -1.464 -1.544 2.185; H 0.470 -0.676 2.913; H 0.870 1.028 2.660; H -0.465 0.574 3.771; H -2.124 1.797 0.780; H -0.604 2.438 1.434; H -1.946 2.006 2.538; O 1.412 1.099 0.401; C 2.229 1.355 -0.687; C 3.633 1.724 -0.244; C 2.240 0.114 -1.564; N 0.851 -0.360 -1.719; C 0.811 -1.776 -2.085; C 0.129 0.417 -2.730; H 1.840 2.201 -1.287; H 4.070 0.904 0.331; H 4.282 1.946 -1.095; H 3.594 2.605 0.398; H 2.704 0.269 -2.546; H 2.790 -0.668 -1.037; H 1.278 -1.932 -3.065; H -0.227 -2.102 -2.101; H 1.347 -2.357 -1.336; H 0.163 1.476 -2.478; H -0.908 0.087 -2.743; H 0.581 0.271 -3.719"}}, {"species": "Ni(dmap)", "name": "(1-dimethylamino-2-propoxo)nickel", "formula": "C5H12NNiO", "spin": "doublet", "⟨S²⟩_in_ωB97M-V": 0.796, "spins_tried": ["doublet", "quartet"], "starts_relaxed": {"by the learned potential": 30, "by DFT, until clearly higher": 2}, "in_PBE0-D3(BJ)": {"bonds_to_the_centre": [{"ligand": "dmap", "count": 1, "binds": "by 2 of its 2 possible donor atoms", "distances_Å": {"Ni–O": 1.836, "Ni–N": 1.996}, "sum_of_those_bonds'_orders": 0.81, "ligand's_intrinsic_charge_e": -0.58}], "angles_degrees": {"N–Ni–O": [95]}, "centre's_charge_e": {"intrinsic": 0.58, "Bader": 0.57}, "centre's_intrinsic_spin_population": 0.89, "dipole_moment_D": 4.9, "highest_filled_level_eV": -4.76, "orbital_gap_eV": 3.36, "zero_point_energy_kJ_per_mol": 451.8, "entropy_at_298_K_J_per_mol_K": 408, "strongest_harmonic_infrared_bands_[cm⁻¹,km/mol]": [[632, 53], [1167, 82], [2872, 95], [3005, 136], [3108, 52]], "atoms_Å": "Ni 0.000 0.000 0.000; O -0.207 0.726 -1.674; C 0.411 -0.126 -2.567; C 0.968 0.639 -3.756; C 1.555 -0.901 -1.893; N 1.132 -1.525 -0.617; C 0.308 -2.708 -0.873; C 2.296 -1.900 0.178; H -0.306 -0.872 -2.966; H 0.160 1.184 -4.244; H 1.708 1.368 -3.417; H 1.433 -0.026 -4.490; H 2.345 -0.186 -1.650; H 1.971 -1.672 -2.558; H -0.569 -2.429 -1.452; H 0.879 -3.463 -1.430; H -0.018 -3.139 0.073; H 2.918 -2.634 -0.352; H 1.972 -2.340 1.122; H 2.896 -1.016 0.388"}}, {"species": "dmap", "name": "1-dimethylamino-2-propoxyl radical", "formula": "C5H12NO", "smiles": "C[C@H]([O])CN(C)C", "spin": "doublet", "⟨S²⟩_in_ωB97M-V": 0.758}], "notes_on_the_results": {"doubts": ["ωB97M-V's reaction energy is 49 kJ/mol below CCSD(T)'s 503 (both electronic), so the main value is unsure.", "In ωB97M-V the triplet of Ni(dmap)2 is only 16 kJ/mol higher, which is too little to be sure of its spin.", "The DFT code warned of Ni(dmap) in CCSD(T) (large singles), so that method's value is less sure."]}, "run_times": ["search over shapes, conformers and spins, with the learned potential OrbMol-v2, 3 runs (19 to 39 atoms): 47 to 450 s each on 4 vCPUs (AMD EPYC).", "PBE0-D3(BJ) relaxations and vibrations, in the DFT code (39 atoms): 2,002 s on 16 vCPUs (AMD EPYC).", "single points in four functionals, with PBE0's charges and bond orders, in the DFT code, 2 runs (39 atoms): 428 to 618 s each on 16 vCPUs (AMD EPYC).", "PBE0-D3(BJ) relaxations and vibrations, in the DFT code, 2 runs (19 to 20 atoms): 68 to 434 s each on 8 vCPUs (AMD EPYC).", "single points in four functionals, with PBE0's charges and bond orders, in the DFT code, 2 runs (19 to 20 atoms): 81 to 505 s each on 8 vCPUs (AMD EPYC).", "CCSD(T) in a triple-zeta basis, and MP2 in a quadruple-zeta one, in the DFT code, 2 runs (20 to 39 atoms): 88 to 183 s each on one H200.", "CCSD(T) in a triple-zeta basis, and MP2 in a quadruple-zeta one, in the DFT code, in which at least one calculation stopped for want of memory (19 atoms): 91 s on 16 vCPUs (AMD EPYC).", "CCSD(T) in a triple-zeta basis, and MP2 in a quadruple-zeta one, in the DFT code (19 atoms): 592 s on 32 vCPUs (AMD EPYC).", "PBE0-D3(BJ) single points of the two unrelaxed fragments, in the DFT code (20 atoms): 21 s on 16 vCPUs (AMD EPYC)."]}